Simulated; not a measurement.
{"formula": "La3CoIn", "space_group": "P1", "property": "Bader charges", "method": {"name": "r²SCAN, with Bader's analysis of the density", "program": "our DFT code", "known_error": "In our tests on over 100 crystals, our DFT code's and VASP's mean charges of an element differed by 0.01 e in the median, and by about 0.3 e at most, in perchlorates, where our DFT code's match a calculation with all the electrons."}, "notes": ["Sites are numbered by element in the order of the structure's list, and are given only where an element's atoms differ by 0.05 e or more.", "A Bader charge is not an oxidation state: in a salt it's usually smaller, and in an alloy it also counts how the atoms share the space.", "Our own script averages the atoms' charges, and gives any maximum of the density on a bond between two like atoms of a non-metal or metalloid to those atoms.", "Electrons between the atoms, as in an electride, count as an atom's unless the density has a maximum there.", "The remaining notes are on the crystal's structure and ground state.", "r²SCAN puts the magnetic metals Cr, Fe and Co too low in energy beside many of their compounds, so one that has been made can seem unstable, most of all where that element is among its competing phases."], "caution": "The crystal's structure or ground state is in some doubt; see the notes after the results.", "values": {"mean_charges_e": {"La": 0.8, "Co": -1.16, "In": -1.25}, "charges_of_unlike_sites_e": {"La1": 0.73, "La2": 0.55, "La3": 1.04, "La4": 0.69, "La5": 0.9, "La6": 0.91, "Co1": -1.0, "Co2": -1.31, "In1": -1.38, "In2": -1.12}, "mean_basin_volumes_Å3": {"La": 29.1, "Co": 19.9, "In": 37.1}}, "structure": {"cell": {"a": 6.133, "b": 7.069, "c": 7.379, "alpha": 82.68, "beta": 88.86, "gamma": 65.55}, "sites": [["La", "1a", 0, 0, 0], ["La", "1a", 0.0219, 0.5172, 0.3117], ["La", "1a", 0.4128, 0.152, 0.7777], ["La", "1a", 0.5047, 0.6327, 0.5725], ["La", "1a", 0.5446, 0.512, 0.0663], ["La", "1a", 0.9251, 0.0685, 0.4803], ["Co", "1a", 0.0913, 0.3559, 0.063], ["Co", "1a", 0.825, 0.317, 0.7769], ["In", "1a", 0.4671, 0.0431, 0.2498], ["In", "1a", 0.9776, 0.6342, 0.7704]], "relaxed_in": "r²SCAN", "starting_structure": "a calculated one from the Alexandria database"}, "ground_state": {"method": "r²SCAN", "program": "our DFT code", "energy_above_hull_meV_per_atom": 63, "magnetic_order": "none"}, "notes_on_the_results": {"notes": ["The remaining notes are on the crystal's structure and ground state.", "Another structure of this formula, one built by analogy with a form of La₃CoTl, in space group P6_3/mmc, lies 62 meV per atom below the crystal."]}, "run_times": {"this_property": ["Our DFT code, r²SCAN single point with Bader charges (10 atoms, 336 k-points): 93 s on 16 vCPUs (Intel Xeon)."]}}